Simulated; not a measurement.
{"formula": "SrYGe3", "space_group": "Cmcm", "property": "optical response and colour of a metal", "method": {"name": "r²SCAN", "program": "dft", "known_error": "In our tests on 21 metals, its reflectance near 633 nm missed the measured one by 4 percentage points in the median, but by 19 to 28 in copper, TiN and AuAl₂, and in an earlier test by 38 in VN."}, "notes": ["The spectrum is that of independent particles, without local fields or spin–orbit coupling. The free electrons' damping isn't calculated, but taken as 0.1 eV. The transitions between bands are smeared by 0.1 eV, and their lifetimes, which would smooth peaks and dips, are left out.", "A reflectance is a flat surface's at normal incidence, and the colour is that of its mirror reflection in daylight. They and ε are means over polarisations. The film is free-standing and has that mean ε, and the sunlight is AM1.5G. The sphere is far smaller than the wavelength, and a value for a range is a mean over photon energy. The dip is the lowest clear local minimum from 390 to 750 nm, and its place is only rough.", "The lowest plasmon is taken as the first energy at which ε₁ rises through zero with an ε₂ under 2, or under 5 if that zero is sharp. The strongest peak of energy loss can lie far higher. Over 8 eV ε₁ often grazes zero, so the plasmon can be many eV wide, and another zero could have counted. Its energy hasn't been tested against measurement."], "values": {"unscreened_plasma_energy_of_free_electrons_eV": 2.94, "least_unscreened_plasma_energy_over_polarisations_eV": 2.1, "polarisation_of_plasmon_and_onset": "along c", "lowest_plasmon_eV": 13.82, "interband_onset_eV": null, "reflectance_percent": {"450 nm": 41, "550 nm": 43, "633 nm": 44, "650 nm": 44}, "permittivity_at_633_nm": {"ε1": 0.69, "ε2": 15}, "dip_in_reflectance": {"wavelength_nm": 510, "reflectance_percent": 41}, "interband_ε2": {"0.5 eV": 25, "0.75 eV": 28, "1 eV": 28, "1.25 eV": 23, "1.5 eV": 21, "2 eV": 15, "3 eV": 16, "5 eV": 7.8}, "colour_CIELAB": {"L*": 71, "a*": 2, "b*": 2, "C*": 3}, "sunlight_absorbed_by_an_opaque_piece_percent": 51, "daylight_through_a_10_nm_film_percent": 35, "width_of_hyperbolic_range_eV": 0.0, "absorption_of_a_small_sphere_in_water_um2_per_um3": {"400 to 700 nm": 13, "700 to 1350 nm": 7.1}, "mean_interband_ε2_from_800_to_2500_nm": 25}, "structure": {"cell": {"a": 4.479, "b": 27.226, "c": 4.031}, "sites": [["Sr", "4c", 0, 0.0753, 0.25], ["Y", "4c", 0, 0.7975, 0.25], ["Ge", "4c", 0, 0.3705, 0.25], ["Ge", "4c", 0, 0.4737, 0.25], ["Ge", "4c", 0, 0.6899, 0.25]], "relaxed_in": "r²SCAN", "starting_structure": "a calculated one from the Alexandria database"}, "ground_state": {"method": "r²SCAN", "program": "dft", "energy_above_hull_meV_per_atom": 49, "magnetic_order": "none"}, "notes_on_the_results": {"notes": ["The free electrons' plasma energy is 2.94 eV (2.6 along a, 2.1 along b and 3.8 along c). The plasmon is given for light polarised along c, where the crystal conducts best. That polarisation's ε₁ first rises through zero at 0.93 eV, but with an ε₂ of 23 that is too damped to count as a plasmon. The lowest zero that is sharp, or has little loss, is the plasmon at 13.82 eV.", "Up to 8 eV, the mean ε₂ of the transitions between bands has a local peak of 16 at 3.1 eV. For light polarised along c, the ε₂ of the transitions between bands is already over 1 at 0.3 eV, the lowest energy that is looked at, so no onset is given. A clear window, in which it stays under 1 just above the plasmon, is looked for only where the plasmon lies under 5 eV.", "At 633 nm, by axis, ε is 5.7 + 6.4i along a, −8.1 + 29i along b and 4.5 + 12i along c. Depending on the polarisation, it reflects 28% along a, 65% along b and 39% along c, a contrast of 36 points by the unrounded values.", "The absorption of a small sphere of it in water has no strong, clear peak between 0.5 and 5 eV, but rises to 68 μm² per μm³ by 5 eV. The sphere's plasmon needs ε₁ near −3.5 and a small ε₂.", "From 3.02 eV to 4.83 eV, ε₁ is negative for one polarisation and positive for another, and that is the widest of several such stretches. But to count as hyperbolic it has to be larger in size than ε₂ in both, and no such range is 0.05 eV wide. Within that stretch it comes nearest at 3.67 eV, where ε is 5.7 + 11i along a, −5.8 + 11i along b and −2.6 + 15i along c."]}, "run_times": {"this_property": ["r²SCAN single point with independent-particle optics (10 atoms, 240 k-points, 154 bands, k·p interpolation between the k-points): 2.0 min on 4 vCPUs (AMD EPYC)."]}}